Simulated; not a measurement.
{"formula": "Cs3MnCl7", "space_group": "P4/mbm", "property": "refractive index and optical absorption", "method": {"name": "r²SCAN+U+rVV10 by independent particles, moved to HSE06's gap, without excitons, local fields, phonons or spin–orbit coupling", "program": "dft", "known_error": "We have no test on magnets, and in our tests on 54 other crystals with direct gaps over 1.2 eV, it missed the refractive index measured below the gap by 3% on average."}, "notes": ["In a magnet one shift for all transitions is crude, and those within an ion's own shell, which colour many such crystals, are missing.", "The onsets share the error of HSE06's gap. In our tests on 44 magnetic insulators of 3d metals, HSE06 missed the measured gap, mostly an edge of absorption, by 0.7 eV on average, and was usually too wide.", "The remaining notes are on the crystal's structure and ground state.", "In our tests on five chlorides and bromides, the gap in r²SCAN with a U was up to 1.5 eV too narrow.", "r²SCAN+U+rVV10 can choose the wrong magnetic order, or give one to a crystal that really has none."], "caution": "Some of these results are doubtful; see the notes after them.", "structure": {"cell": {"a": 9.756, "c": 7.131}, "sites": [["Cs", "2a", 0, 0, 0], ["Cs", "4h", 0.1792, 0.6792, 0.5], ["Mn", "2d", 0, 0.5, 0], ["Cl", "2b", 0, 0, 0.5], ["Cl", "4g", 0.1655, 0.6655, 0], ["Cl", "8k", 0.3829, 0.8829, 0.2272]], "relaxed_in": "r²SCAN+U+rVV10 (U = 1.7 eV on Mn)", "starting_structure": "a calculated one from the Alexandria database"}, "values": {"refractive_index_at_long_wavelengths": 1.9, "electronic_permittivity": 3.59, "refractive_index_at_589_nm": 2.05, "birefringence_at_long_wavelengths": 0.027, "birefringence_at_589_nm": 0.003, "abbe_number": null, "onset_of_direct_absorption_at_1_per_μm_eV": 1.97, "onset_above_band_gap_eV": 0.11, "onset_of_direct_absorption_at_10_per_μm_eV": 2.72, "direct_absorption_at_589_nm_per_μm": 2.2, "efficiency_of_an_ideal_solar_cell_0.5_μm_thick_by_direct_absorption_percent": 19.4}, "ground_state": {"method": "r²SCAN+U+rVV10", "program": "dft", "energy_above_hull_meV_per_atom": 30, "magnetic_order": "ferromagnetic", "kind_of_order_is_decided_in_this_method": false}, "notes_on_the_results": {"notes": ["Every transition is moved up by 0.90 eV, which makes the least direct gap 1.89 eV, as in HSE06. The band gap in HSE06 is 1.85 eV, and without phonons nothing is absorbed between the two.", "The transition across r²SCAN+U+rVV10's least direct gap, at A, is weak: its Kane energy 2|p|²/m is 0.01 eV, as a mean over polarisations (0.02 across c and 0.00 along c). Several states lie at each end, and the Kane energy is summed over those at one end. The first transition at that point whose mean Kane energy is 1 eV or more lies 0.96 eV higher.", "The polarisations' onsets lie close together: their spread, from where one reaches 1 per μm to where all do, is 0.03 eV.", "Up to 9 eV, the mean ε₂, smoothed by 0.1 eV, has peaks of 0.33 at 2.1 eV, 4.0 at 2.9 eV, 6.4 at 5.0 eV and 1.9 at 7.0 eV.", "Light of 589 nm lies above the direct gap, so the index there is the real part of a complex one, which we haven't tested and which can change fast with the wavelength. The mean index rises by 0.1938 from 656 to 486 nm, for an Abbe number of 5.4, which doesn't count, since the crystal absorbs at or near those wavelengths.", "Sunlight (AM1.5G) offers 18.2 mA/cm² above the band gap of 1.85 eV, of which a film 500 nm thick on a mirror, with no reflection at its front, absorbs 13.7. With only the radiative loss of a perfect absorber with that gap, a film's efficiency would be 19.4%.", "The remaining notes are on the crystal's structure and ground state.", "The magnetic order is undecided, since the lowest states are too close to rank with confidence.", "The gap depends on the order: in r²SCAN+U+rVV10 and on the same k-points, another state, with opposed spins and no net moment, has a gap that is 0.08 eV wider."]}, "run_times": {"this_property": ["HSE06 single point with band energies (22 atoms, 3×3×3 k-mesh, bands at 6 k-points, spin-polarised): 2.0 min on 32 vCPUs (Intel Xeon).", "r²SCAN+U+rVV10 single point with independent-particle optics (22 atoms, 72 k-points, 36-point k-mesh for the optics, 222 bands, k·p interpolation between the k-points, spin-polarised): 98 s on 16 vCPUs (Intel Xeon).", "r²SCAN+U+rVV10 single point with independent-particle optics (22 atoms, 72 k-points, 1 k-point for the optics, 45 empty bands, spin-polarised): 66 s on 16 vCPUs (Intel Xeon).", "Together these used 1.8 vCPU-hours."]}}